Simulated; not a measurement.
{"formula": "SrCoSbO5", "space_group": "C2/c", "property": "Mössbauer parameters", "of": {"nucleus": "121Sb"}, "method": {"name": "r²SCAN", "program": "dft", "known_error": "In our tests its isomer shifts missed 16 measured ones by 0.5 mm/s on average, and its quadrupole couplings missed 83 measured ones of various elements, three of them Sb's, by 10% in the median."}, "notes": ["The parameters are for atoms at rest. Velocities are for the γ ray of 37.13 keV. They are calculated without the U, on the structure and in the magnetic order that r²SCAN+U gave. The coupling is eQVzz, for the ground level's tabulated quadrupole moment Q of −543 mb (Stone, IAEA, INDC(NDS)-0833, 2021).", "The hyperfine field rests on the calculated magnetic order, leaves out its orbital and dipolar parts, and isn't given as a value. At Sb in Pd₂MnSb it was 15% too large (Phys. Rev. C 13, OSTI 7362589).", "The isomer shift is against InSb, from the density at the nucleus by a straight line that is fitted to the measured shifts of 16 sites. In our tests that line put InSb itself at +0.47 mm/s, and not at zero. How well it ranks similar crystals hasn't been tested.", "Spin–orbit coupling is left out, which can move the gradients at and beside Sb. In our tests it moved some heavy elements' by next to nothing, and Bi's in Bi₂Se₃ by over half.", "The gradients are those of the magnetic state, whose order, uneven filling of the orbitals or slight distortion can give a site a gradient or an asymmetry that the structure's symmetry forbids.", "The remaining notes are on the crystal's structure and ground state.", "In our tests on oxides, the gap in r²SCAN with a U missed measured ones by 0.5 eV on average, and was about as often too wide as too narrow.", "r²SCAN+U can choose the wrong magnetic order, or give one to a crystal that really has none."], "caution": "The crystal's structure or ground state is in some doubt; see the notes after the results.", "values": {"sites": {"Sb": {"isomer_shift_mm_per_s": 8.11, "quadrupole_coupling_mm_per_s": -0.94, "Vzz_1e21_V_per_m2": 2.14, "asymmetry": 0.34, "Vzz_axis": "at 79° to its shortest bond (to O)", "contact_hyperfine_field_T": null}}}, "structure": {"cell": {"a": 6.695, "b": 9.399, "c": 7.34, "beta": 111.77}, "sites": [["Sr", "4e", 0, 0.334, 0.25], ["Co", "4e", 0, 0.6823, 0.25], ["Sb", "4a", 0, 0, 0], ["O", "4e", 0, 0.0721, 0.25], ["O", "8f", 0.0955, 0.1951, 0.5988], ["O", "8f", 0.1908, 0.4426, 0.9256]], "relaxed_in": "r²SCAN+U (U = 2.3 eV on Co)", "starting_structure": "a calculated one from the Alexandria database"}, "ground_state": {"method": "r²SCAN+U", "program": "dft", "energy_above_hull_meV_per_atom": 57, "magnetic_order": "antiferromagnetic"}, "notes_on_the_results": {"notes": ["At Sb the calculation gives a contact hyperfine field of size 4.5 T.", "By Löwdin's projections, Sb's valence shell holds 0.96 s and 1.75 p electrons, of which the p orbital along the axis of Vzz holds 0.58 electrons, and the two across it 0.58 each on average. These counts move charge from anions to cations, so they compare only between sites with like neighbours, and to about 0.03 electron. In our tests an imbalance of under 0.2 electron followed the gradient poorly. In a few test crystals an s electron was worth about −19 mm/s of shift, and a p electron +1.", "The remaining notes are on the crystal's structure and ground state.", "The electrons with a U may settle in several states, and this is the lowest that a search found in this cell."]}, "run_times": {"this_property": ["r²SCAN single point, 3 runs (32 atoms, spin-polarised): from 29 s (24 k-points) to 79 s (90 k-points) on 16 vCPUs (AMD EPYC), summing to 3.0 min.", "r²SCAN single point with electric field gradients (32 atoms, 90 k-points, spin-polarised): 62 s on 16 vCPUs (AMD EPYC).", "Together these used 64 vCPU-minutes."]}}